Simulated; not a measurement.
{"material": "amorphous Sn₀.₈Al₀.₂O₁.₉ on Si₃Ge", "family": "amorphous insulators on silicon, germanium and other cubic channels", "design": {"channel": "Si3Ge", "host": "Sn", "guest": "Al", "share": 0.2, "nitrogen": 0}, "what": "one cell of amorphous Sn₀.₈Al₀.₂O₁.₉", "formula": "Al8Sn32O76", "method": "Quenched from the melt with the learned potential PET-MAD, which also gave the vibrations, and relaxed with its cell in r²SCAN (our DFT code). The gap with vibrations is from one snapshot, so its difference from the gap at rest is noisy. A gap is at Γ. It passes over one filled level for every 20 anions, and up to as many empty ones that are spread over fewer than ten atoms. The optical permittivity is from r²SCAN in VASP.", "check_against_measurements": {"summary": "This method failed its check, against internal photoemission from one group on 12 channels and photoemission from seven groups on silicon. Between channels, a change in the insulator's conduction edge over the channel's valence edge was 0.68 eV off (root mean square), where 0.5 was allowed and predicting no change gives 0.70. A change of insulator was 0.69 eV off for electrons, against 0.64, and 0.87 for holes, against 0.92. Without silica, both were about twice as far off as predicting no change. Against internal photoemission, the conduction edges of insulators other than silica lay 0.5 eV too low on silicon, on average, and 0.5 eV too high on germanium. Barriers for holes were 0.7 eV too high on average, and Al₂O₃'s and HfO₂'s on silicon 0.9 to 2.3 eV too high. Nine of the alloy channels weren't compared, SiGe among them. The channel's gap, which the barrier for electrons subtracts, is unchecked, as are the density, the permittivity and the bonds.", "properties": {}}, "caveats": ["By our own rule, a cell is partly crystallised if its cations' strongest Bragg peak is over half a perfect crystal's. Glassy ones have 0.15 to 0.4 of it, and some lie between.", "The hybrid's gaps of these glasses can miss those of real films by about 2 eV either way. Silica's is 9.9 eV against a measured 8.9 (Afanas'ev and Stesmans, 2000)."], "quench_ps": 15.0, "partly_crystallised": false, "density_g_cm3": 5.831, "optical_permittivity_zz": 4.022, "gap_ev": {"r2scan": 1.404, "hse06": 2.413, "dielectric_dependent_pbe0": 3.134, "dielectric_dependent_pbe0_with_vibrations": 2.832}, "cations": {"Al": {"anions_around": 4.75, "median_bond_angstrom": 1.843}, "Sn": {"anions_around": 5.719, "median_bond_angstrom": 2.071}}, "largest_force_left_ev_angstrom": 0.029, "structure_from_learned_potential": {"lattice_angstrom": [[11.455, 0.0, 0.0], [0.0, 11.455, 0.0], [0.0, 0.0, 11.455]], "sites_fractional": [["O", 0.8779, 0.0114, 0.4073], ["O", 0.6324, 0.7561, 0.9745], ["O", 0.7565, 0.2909, 0.7835], ["O", 0.3836, 0.3559, 0.862], ["O", 0.5118, 0.6398, 0.6137], ["O", 0.5192, 0.1822, 0.6673], ["O", 0.0687, 0.6218, 0.6592], ["Sn", 0.5904, 0.6021, 0.9019], ["O", 0.5886, 0.9154, 0.2631], ["O", 0.2804, 0.9484, 0.2399], ["O", 0.4215, 0.6372, 0.9115], ["O", 0.7477, 0.1942, 0.536], ["O", 0.1551, 0.3182, 0.0262], ["O", 0.1295, 0.9641, 0.4332], ["Sn", 0.2314, 0.4197, 0.8957], ["O", 0.43, 0.3111, 0.1281], ["Sn", 0.6776, 0.3253, 0.4348], ["Sn", 0.1444, 0.8917, 0.1439], ["O", 0.9047, 0.4143, 0.9614], ["O", 0.4407, 0.9337, 0.8733], ["O", 0.4465, 0.8201, 0.4034], ["Sn", 0.0085, 0.3873, 0.4045], ["Sn", 0.0666, 0.6893, 0.9786], ["Sn", 0.4087, 0.0054, 0.0358], ["Sn", 0.5562, 0.2215, 0.2235], ["O", 0.422, 0.1506, 0.9316], ["Sn", 0.3658, 0.6634, 0.0752], ["O", 0.646, 0.5981, 0.3796], ["O", 0.2823, 0.4973, 0.056], ["Al", 0.8797, 0.9133, 0.7662], ["Sn", 0.4709, 0.4757, 0.6606], ["Sn", 0.3899, 0.072, 0.7703], ["O", 0.6115, 0.9722, 0.0339], ["O", 0.3055, 0.1995, 0.6773], ["O", 0.0329, 0.9041, 0.7589], ["O", 0.1337, 0.3944, 0.526], ["Al", 0.4341, 0.9469, 0.3022], ["O", 0.8225, 0.7667, 0.3725], ["O", 0.4565, 0.6004, 0.2034], ["O", 0.3062, 0.4113, 0.3284], ["Sn", 0.9124, 0.1237, 0.547], ["O", 0.0718, 0.4116, 0.2451], ["Al", 0.0983, 0.6454, 0.5082], ["O", 0.2388, 0.5994, 0.4886], ["O", 0.9743, 0.2124, 0.3994], ["Al", 0.7204, 0.4402, 0.7237], ["O", 0.9624, 0.2647, 0.6453], ["O", 0.9967, 0.5687, 0.4204], ["O", 0.6633, 0.7193, 0.1925], ["Sn", 0.6191, 0.8985, 0.8689], ["Sn", 0.2221, 0.6583, 0.7418], ["Sn", 0.067, 0.1754, 0.0763], ["Al", 0.5994, 0.8379, 0.1177], ["O", 0.2268, 0.9975, 0.7683], ["O", 0.9282, 0.6971, 0.8777], ["O", 0.2107, 0.7333, 0.0926], ["O", 0.8768, 0.4629, 0.7291], ["Sn", 0.6882, 0.1558, 0.6957], ["O", 0.2061, 0.2003, 0.2043], ["O", 0.8191, 0.0301, 0.1385], ["Sn", 0.8748, 0.1289, 0.2656], ["Sn", 0.5094, 0.317, 0.9696], ["O", 0.5784, 0.8061, 0.7321], ["O", 0.7936, 0.619, 0.5731], ["O", 0.704, 0.603, 0.7672], ["O", 0.379, 0.0559, 0.4023], ["Sn", 0.1485, 0.9234, 0.6157], ["Al", 0.1453, 0.9201, 0.8788], ["O", 0.575, 0.4389, 0.8053], ["O", 0.3088, 0.5124, 0.7268], ["O", 0.0467, 0.8719, 0.9981], ["O", 0.4571, 0.0775, 0.1904], ["O", 0.6424, 0.0829, 0.8444], ["Sn", 0.6214, 0.5437, 0.2033], ["O", 0.4211, 0.9858, 0.6183], ["Al", 0.6829, 0.7183, 0.6438], ["O", 0.8341, 0.4108, 0.4334], ["Sn", 0.6301, 0.7776, 0.3619], ["O", 0.2304, 0.2047, 0.4685], ["O", 0.5304, 0.2255, 0.409], ["Sn", 0.257, 0.3706, 0.1763], ["O", 0.0423, 0.7918, 0.5254], ["O", 0.635, 0.4088, 0.5916], ["O", 0.798, 0.937, 0.8946], ["O", 0.9309, 0.2584, 0.1559], ["O", 0.0495, 0.047, 0.2017], ["Sn", 0.4565, 0.817, 0.5821], ["O", 0.072, 0.083, 0.6112], ["O", 0.6349, 0.8173, 0.5293], ["Sn", 0.758, 0.0878, 0.9907], ["O", 0.2241, 0.0013, 0.0092], ["Sn", 0.9709, 0.8646, 0.3834], ["O", 0.7211, 0.2018, 0.3003], ["O", 0.641, 0.2248, 0.051], ["O", 0.8169, 0.7945, 0.6955], ["O", 0.1181, 0.3214, 0.7937], ["O", 0.6045, 0.4809, 0.0303], ["Sn", 0.4041, 0.1867, 0.5229], ["Sn", 0.9024, 0.6364, 0.7223], ["Sn", 0.214, 0.0854, 0.3385], ["Sn", 0.9387, 0.4481, 0.1252], ["O", 0.9401, 0.1611, 0.9335], ["Al", 0.273, 0.4545, 0.4659], ["O", 0.6023, 0.3878, 0.2825], ["O", 0.1978, 0.7734, 0.8661], ["O", 0.0459, 0.8001, 0.2499], ["O", 0.1365, 0.5601, 0.8726], ["O", 0.8063, 0.5149, 0.2238], ["O", 0.0117, 0.5993, 0.1096], ["Sn", 0.144, 0.2469, 0.6307], ["Sn", 0.9359, 0.3183, 0.822], ["O", 0.8287, 0.0391, 0.6796], ["O", 0.2751, 0.7912, 0.6305], ["Sn", 0.8218, 0.5903, 0.4001], ["O", 0.3875, 0.3803, 0.5437], ["O", 0.4385, 0.8368, 0.1037]]}, "structure_after_r2scan": {"lattice_angstrom": [[11.104, 0.091, -0.079], [0.091, 11.55, -0.151], [-0.079, -0.151, 11.617]], "sites_fractional": [["O", 0.8786, 0.0126, 0.4039], ["O", 0.6334, 0.7557, 0.9684], ["O", 0.7525, 0.2926, 0.7793], ["O", 0.388, 0.3633, 0.8693], ["O", 0.5159, 0.6452, 0.6042], ["O", 0.5201, 0.136, 0.6522], ["O", 0.074, 0.6254, 0.6645], ["Sn", 0.5911, 0.5985, 0.902], ["O", 0.5907, 0.9141, 0.2594], ["O", 0.2786, 0.9491, 0.2386], ["O", 0.4157, 0.6375, 0.9134], ["O", 0.7463, 0.1961, 0.5379], ["O", 0.1533, 0.3172, 0.0304], ["O", 0.1326, 0.9643, 0.4332], ["Sn", 0.2285, 0.4185, 0.9078], ["O", 0.4292, 0.3105, 0.1306], ["Sn", 0.68, 0.3256, 0.4345], ["Sn", 0.1366, 0.8922, 0.1479], ["O", 0.89, 0.406, 0.9639], ["O", 0.4378, 0.9375, 0.8694], ["O", 0.4417, 0.8227, 0.3956], ["Sn", 0.0133, 0.3874, 0.404], ["Sn", 0.0597, 0.6901, 0.9835], ["Sn", 0.4107, 0.0098, 0.0326], ["Sn", 0.5571, 0.222, 0.2257], ["O", 0.4168, 0.153, 0.9315], ["Sn", 0.3628, 0.6638, 0.0766], ["O", 0.6442, 0.602, 0.376], ["O", 0.2812, 0.4971, 0.0643], ["Al", 0.88, 0.9137, 0.757], ["Sn", 0.4739, 0.4866, 0.6525], ["Sn", 0.3834, 0.0723, 0.7688], ["O", 0.6114, 0.9703, 0.0303], ["O", 0.3108, 0.2062, 0.6792], ["O", 0.0358, 0.9001, 0.7545], ["O", 0.135, 0.3963, 0.5316], ["Al", 0.4343, 0.9498, 0.2981], ["O", 0.8236, 0.7659, 0.3785], ["O", 0.4535, 0.6013, 0.2044], ["O", 0.3124, 0.3995, 0.3344], ["Sn", 0.9153, 0.1232, 0.5421], ["O", 0.0744, 0.4137, 0.2477], ["Al", 0.1077, 0.6465, 0.5169], ["O", 0.2489, 0.5958, 0.4851], ["O", 0.9786, 0.2135, 0.3995], ["Al", 0.7213, 0.4419, 0.721], ["O", 0.9601, 0.2632, 0.6471], ["O", 0.0031, 0.569, 0.426], ["O", 0.6616, 0.7168, 0.1872], ["Sn", 0.6206, 0.8968, 0.8663], ["Sn", 0.2294, 0.6593, 0.758], ["Sn", 0.0824, 0.1644, 0.0734], ["Al", 0.6007, 0.8368, 0.1127], ["O", 0.2181, 0.0088, 0.7854], ["O", 0.9219, 0.6954, 0.8786], ["O", 0.2035, 0.7334, 0.0991], ["O", 0.8796, 0.4632, 0.7353], ["Sn", 0.6918, 0.152, 0.6956], ["O", 0.2112, 0.2012, 0.2074], ["O", 0.8234, 0.0303, 0.133], ["Sn", 0.8829, 0.127, 0.2619], ["Sn", 0.5103, 0.3132, 0.9774], ["O", 0.5713, 0.8188, 0.7226], ["O", 0.7924, 0.6164, 0.5733], ["O", 0.7016, 0.6092, 0.7644], ["O", 0.384, 0.0594, 0.3995], ["Sn", 0.1675, 0.9288, 0.6196], ["Al", 0.1357, 0.9213, 0.8813], ["O", 0.5743, 0.4467, 0.7969], ["O", 0.3132, 0.5144, 0.7229], ["O", 0.0394, 0.8736, 0.0007], ["O", 0.4579, 0.0786, 0.1882], ["O", 0.6446, 0.0886, 0.8454], ["Sn", 0.6233, 0.542, 0.2035], ["O", 0.3609, 0.9738, 0.6108], ["Al", 0.6772, 0.7199, 0.6395], ["O", 0.8364, 0.4128, 0.4334], ["Sn", 0.6307, 0.779, 0.3575], ["O", 0.2261, 0.2045, 0.4707], ["O", 0.5287, 0.2317, 0.4068], ["Sn", 0.2555, 0.3722, 0.1818], ["O", 0.0531, 0.7931, 0.5265], ["O", 0.6369, 0.4113, 0.5879], ["O", 0.8015, 0.9367, 0.8872], ["O", 0.9396, 0.2522, 0.1527], ["O", 0.0529, 0.0494, 0.2113], ["Sn", 0.447, 0.8153, 0.5721], ["O", 0.0781, 0.0834, 0.6127], ["O", 0.6308, 0.8192, 0.5249], ["Sn", 0.7657, 0.0883, 0.9868], ["O", 0.2072, 0.0194, 0.0172], ["Sn", 0.9761, 0.8639, 0.3896], ["O", 0.7254, 0.1996, 0.3017], ["O", 0.6453, 0.2229, 0.0553], ["O", 0.8152, 0.7937, 0.6921], ["O", 0.1188, 0.3229, 0.7983], ["O", 0.6032, 0.4803, 0.0293], ["Sn", 0.4039, 0.1898, 0.5197], ["Sn", 0.9018, 0.6358, 0.7225], ["Sn", 0.2094, 0.0867, 0.3388], ["Sn", 0.939, 0.4388, 0.1237], ["O", 0.9423, 0.157, 0.9311], ["Al", 0.2762, 0.4507, 0.4677], ["O", 0.6064, 0.3883, 0.2813], ["O", 0.1999, 0.7783, 0.8772], ["O", 0.0299, 0.8053, 0.2442], ["O", 0.1407, 0.5631, 0.8784], ["O", 0.8105, 0.513, 0.2261], ["O", 0.0135, 0.5865, 0.102], ["Sn", 0.1438, 0.2507, 0.6336], ["Sn", 0.9343, 0.3158, 0.8244], ["O", 0.8317, 0.037, 0.6722], ["O", 0.2756, 0.7776, 0.6389], ["Sn", 0.8244, 0.5913, 0.4037], ["O", 0.3912, 0.3761, 0.547], ["O", 0.4348, 0.8387, 0.0951]]}, "run_times": ["r²SCAN and HSE06 on the channel's crystal in our DFT code (8 atoms): 120 s on 16 vCPUs (Intel Xeon).", "melt, quench and vibrations of the glass with PET-MAD, 6 runs (116 atoms): 1,803 to 2,078 s each on 4 vCPUs (AMD EPYC).", "r²SCAN relaxation of the glass in our DFT code, 6 runs (116 atoms): 131 to 1,586 s each on 16 vCPUs (AMD EPYC, Intel Xeon).", "levels of the glass in our DFT code, once with HSE06 and twice with dielectric-dependent PBE0, 6 runs (116 atoms): 427 to 1,094 s each on 16 vCPUs (AMD EPYC, Intel Xeon).", "melt and quench of the insulator on the channel with PET-MAD, 10 runs (220 atoms): 966 to 1,546 s each on 16 vCPUs (AMD EPYC).", "r²SCAN relaxation of the stack in our DFT code, 10 runs (220 atoms): 226 to 563 s each on 16 vCPUs (AMD EPYC, Intel Xeon)."]}